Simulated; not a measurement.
{"formula": "Li2VOF4", "space_group": "Cc", "property": "magnetic ground state among collinear orders", "method": {"name": "r²SCAN+U (U = 1 eV on V)", "program": "dft", "known_error": "On oxides and halides with a U in our tests, it told rightly whether a magnet has a net moment or is an antiferromagnet in 158 of 184, missed measured ordered moments by 0.3 μB on average, and gave an order to 10 of 11 that really have none. Its competing phases and elements may have used any of our builds. Put on one zero, their energies agreed within 0.13 meV per atom in nine of ten, but about one magnetic run in fifty ended in another state."}, "notes": ["The moments are spins alone, and a site's is that within a sphere whose radius is about 0.4 of its atom's shortest bond.", "In our tests on five chlorides and bromides, the gap in r²SCAN with a U was up to 1.5 eV too narrow. We have tested no fluoride, whose gap may be several eV too narrow.", "A U can give moments to a compound with one d electron that really has none, as it does the metal SrVO₃, and VO₂, whose ions really pair."], "caution": "Some of these results are doubtful; see the notes after them.", "values": {"magnetic_order": "ferromagnetic", "kind_of_order_is_decided_in_this_method": false, "net_moment_μB_per_formula_unit": 1.0, "magnetisation_T": 0.14, "site_moments_μB": {"V": 0.74, "O": -0.1}, "list_of_orders": [{"order": "parallel spins", "energy_meV_per_magnetic_atom": 0}, {"order": "spins opposed in none of the V–V pairs at 3.53 Å, none at 5.01 Å, all at 5.44 Å and all at 5.60 Å", "energy_meV_per_magnetic_atom": 0.0}, {"order": "spins opposed in none of the V–V pairs at 3.53 Å, all at 5.01 Å, half at 5.44 Å and half at 5.60 Å", "energy_meV_per_magnetic_atom": 0.2}, {"order": "spins opposed in half of the V–V pairs at 3.53 Å, none at 5.01 Å, half at 5.44 Å and none at 5.60 Å", "energy_meV_per_magnetic_atom": 0.4}, {"order": "spins opposed in all of the V–V pairs at 3.53 Å, none at 5.01 Å, none at 5.44 Å and all at 5.60 Å", "energy_meV_per_magnetic_atom": 0.6}]}, "structure": {"cell": {"a": 10.009, "b": 5.011, "c": 7.041, "beta": 111.79}, "sites": [["Li", "4a", 0, -0.0053, 0], ["Li", "4a", 0.2246, 0.4817, 0.0322], ["V", "4a", 0.3662, 0.0226, 0.7324], ["O", "4a", 0.3674, 0.1579, 0.5201], ["F", "4a", 0.0472, 0.3474, 0.415], ["F", "4a", 0.1834, 0.1488, 0.1266], ["F", "4a", 0.2819, 0.3241, 0.814], ["F", "4a", 0.4483, 0.3198, 0.2218]], "relaxed_in": "r²SCAN+U (U = 1 eV on V)", "starting_structure": "a calculated one from the Materials Project"}, "ground_state": {"method": "r²SCAN+U", "program": "dft", "energy_above_hull_meV_per_atom": 7}, "notes_on_the_results": {"notes": ["By their coarse meshes of k-points, the list's energies can be several meV off.", "The lowest orders that were compared lie within 1 meV per magnetic atom of each other, so in this method the crystal would order only below about 10 K, if at all, unless other pairs of spins couple more strongly.", "The magnetic order is undecided, since the lowest states are too close to rank with confidence. One of them has opposed spins and no net moment, and the values are for another.", "This is the lowest state found from 11 collinear starts. The list's distances and energies, per V, are from rougher runs with fewer k-points, on the structure relaxed from parallel spins. With the full k-points, and relaxed only where that promised a gain, the best other state lies within 0.1 meV per V of it. In the rougher runs, an opposed order at +0.6 meV per V has a gap in r²SCAN+U that is 0.18 eV wider than parallel spins'. The list leaves out further states, from +0.4 up.", "The electrons with a U may settle in several states, and this is the lowest that a search found in this cell."]}}